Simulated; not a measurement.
{"formula": "BPO4", "space_group": "I-4", "property": "vacancy", "of": {"defect": "O vacancy", "charge": 0}, "method": {"name": "r²SCAN supercell, relaxed in a fixed cell", "program": "dft", "known_error": "In 25 pure metals the vacancy's energy was 0.3 eV from the measured one on average and up to 1.1 eV off, and O's in twelve oxides 0.8 eV and up to 1.9; no alloy or metallic compound was checked, and of magnetic compounds only two oxides, whose O vacancies were 0.3 and 0.9 eV too high."}, "notes": ["It is in a supercell of 96 atoms that repeats every 11.0 Å.", "In the compound the chemical potential of O is at most its element's, and wherever it is lower, the vacancy costs less by as much.", "Only the neutral defect was calculated, though in a crystal with a gap a charged one may cost less.", "The remaining notes are on the crystal's structure and ground state.", "The gap in r²SCAN is typically 20 to 30% too narrow, by our tests."], "structure": {"cell": {"a": 4.351, "c": 6.66}, "sites": [["B", "2a", 0, 0, 0], ["P", "2c", 0, 0.5, 0.25], ["O", "8g", 0.1387, 0.2414, 0.1231]], "relaxed_in": "r²SCAN", "starting_structure": "a measured one from the Crystallography Open Database"}, "values": {"formation_energy_with_its_atom_put_in_its_element_eV": 4.81, "the_same_with_no_atom_moved_eV": 5.92, "element_as": "O₂ molecules", "change_of_net_moment_muB": 0.0}, "ground_state": {"method": "r²SCAN", "program": "dft", "energy_above_hull_meV_per_atom": 0, "magnetic_order": "none"}, "notes_on_the_results": {"notes": ["Relaxing moves the nearest atoms: 1 B by 0.19 Å inwards; 1 P by 0.26 Å inwards. The distances that shorten by 0.4 Å or more, to under 3.6 Å, are 1 B–P from 2.74 to 2.13 Å, 1 O–P from 3.39 to 2.93 Å, 1 O–P from 3.87 to 3.11 Å and 1 B–O from 3.91 to 3.27 Å.", "The crystal's gap in r²SCAN is 8.26 eV, and the vacancy leaves 2.0 electrons in it, about 0.9 eV above the valence band.", "A learned potential (PET-OMat) gave DFT its first guess, and found no other low minimum by pushing the atoms around this vacancy. From the undistorted crystal, DFT reached the same energy."]}, "run_times": {"this_property": ["The learned potential PET-OMat, relaxations of a supercell with a vacancy (95 atoms, 1 defect position): 66 s on 16 vCPUs (Intel Xeon).", "r²SCAN relaxation in a fixed cell, 3 runs (2×2×2 k-mesh): from 28 s (96 atoms, 6 steps) to 49 s (95 atoms, 7 steps) on 16 vCPUs, summing to 1.8 min.", "r²SCAN single point, 6 runs (95 atoms): from 11 s (2×2×2 k-mesh) to 43 s (2×2×2 k-mesh, spin-polarised) on 16 vCPUs, summing to 2.5 min.", "r²SCAN single point, 2 runs (6 atoms): 5 s (128 k-points) and 6 s (256 k-points) on 4 vCPUs (Intel Xeon).", "Together these used 88 vCPU-minutes.", "Its runs, timed or not, include those on the perfect crystal, but not any shared ones behind its element's energy."]}}